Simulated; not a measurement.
{"formula": "HfPt5Ge", "space_group": "P4/mmm", "property": "band gap", "method": {"name": "HSE06, without phonons or spin–orbit coupling, but for the values that name the coupling", "program": "dft", "known_error": "In our tests HSE06 closed several narrow gaps, of up to 0.3 eV, and an optical one of 0.75 eV. A zero can also be false where the real crystal has a lower symmetry."}, "values": {"band_gap_eV": 0.0, "band_gap_with_spin_orbit_eV": 0.0}, "structure": {"cell": {"a": 4.029, "c": 7.017}, "sites": [["Hf", "1a", 0, 0, 0], ["Pt", "1c", 0.5, 0.5, 0], ["Pt", "4i", 0, 0.5, 0.2807], ["Ge", "1d", 0.5, 0.5, 0.5]], "relaxed_in": "r²SCAN", "starting_structure": "a guess, made by putting other elements into another crystal's structure, and relaxing or resizing it with learned potentials"}, "ground_state": {"method": "r²SCAN", "program": "dft", "energy_above_hull_meV_per_atom": 0, "band_gap_eV": 0.0, "band_gap_with_spin_orbit_eV": 0.0, "magnetic_order": "none"}, "notes_on_the_results": {"notes": ["When HSE06 is made self-consistent with spin–orbit coupling, there is still no gap."]}, "run_times": {"this_property": ["HSE06 single point with band energies (7 atoms, 128 k-points, bands at 1 k-point): 44 s on 16 vCPUs (AMD EPYC).", "r²SCAN+SOC single point with band energies (7 atoms, 216 k-points, with a search for the band edges over many further k-points): 10 s on 16 vCPUs (Intel Xeon).", "HSE06+SOC single point with band energies (7 atoms, 128 k-points, bands at 3 k-points): 6.4 min on 16 vCPUs (AMD EPYC).", "Together these used 1.9 vCPU-hours."]}}